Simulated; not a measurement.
{"property": "migration barrier of a dopant or an impurity", "host": "Al2O3", "host_structure": "θ-phase", "guest": "Sn", "defect": "interstitial Sn", "charge": 0, "unpaired_electrons": 0, "choice_of_charge": "A rough first look in r²SCAN tried the charges +4, +2 and 0. This one was taken as the lowest of those over part of the gap. It needn't be the stable one at a given Fermi level.", "definition": "The highest point of the lowest path that was found on which the guest can travel without end in at least one direction, counted from the defect's lowest form (a form is a relaxed local minimum), at a fixed charge and spin. As for diffusion in equilibrium, the path needn't pass through that form, though a guest that starts there has to get out of it first. The guest may take a host atom's site while that atom stays beside it (within 3.3 Å for the lowest form, unless the path has a lower one, and about 4.7 Å on the way, or 0.3 Å more in the larger cell). It leaves out the energy to form the defect, and any trapping at others.", "method": "Plane-wave PAW DFT in our DFT code, on the host's r²SCAN lattice, with the supercell fixed and all atoms free. Forms were relaxed from many starts and joined by climbing-image elastic bands, in r²SCAN at 420 eV, in 100 sites with one mean-value k-point. The search then went on from its low forms and hops in 240 sites with the Γ point. In all it took 128 relaxations and 111 bands in r²SCAN. r²SCAN's barrier is from single points on the deciding structures, at 520 eV with one mean-value k-point. HSE06's adds to each of those the change from r²SCAN to HSE06 in the 100-site cell, where both relaxed the forms and the bands. HSE06 had no search of its own. The barrier has no spin polarisation. Single points at 420 eV, with the searches' k-points, then tested the lowest form and the highest saddle against r²SCAN's triplet and, if that lay under 2.5 eV above, against a start with opposite spins. Warnings about magnetism can come from those. There is no zero-point, thermal, spin–orbit or added dispersion term.", "known_errors": "Against measured barriers of interstitials, r²SCAN missed 13 in covalent semiconductors, mostly silicon, by 0.11 eV on average (at worst 0.75 too low); 5 of H, Li and He in TiO₂, SnO₂ and In₂O₃ by 0.42 eV on average (at worst 1.15 too low); and 10 loosely measured ones, most in nitrides, by 0.43 eV on average (at worst 1.15 too low). HSE06 did about as well. None was of a halogen or in HfO₂, ZrO₂ or Al₂O₃, and a measured barrier can include trapping or be along a harder direction. The search can miss a lower form or path. A second one, with other random starts and twice the effort, moved 3 of 97 barriers by over 0.1 eV. VASP, on the same structures, came within 0.02 eV of 18 r²SCAN barriers of closed-shell defects in hosts with a gap, on average, and 0.11 at worst.", "migration_barrier_eV": {"r2SCAN": 0.49, "HSE06": 0.49}, "r2SCAN_barrier_is_for_travel": "along [0 1 0]", "directions": {"about": "These are r²SCAN's as relaxed, and those by extent count from form A. Directions and planes are in the conventional cell, and stand for their equivalents, which together may span more dimensions than one path does. All but the lowest had a lighter search, and so are upper bounds.", "r2SCAN_barriers_by_extent_of_travel_eV": {"along [0 1 0]": 0.49, "within the (1 0 -1) plane": 3.16, "in all three dimensions": 3.27}}, "path": {"about": "Structures and energies here are r²SCAN's as relaxed, before the final single points, and energies count from form A. A letter stands for all of a form's copies by symmetry, and a hop may be taken either way. Up to five of the lowest forms are listed, with those on the path. Other atoms than those named may lie well off their sites.", "forms": {"A": {"r2SCAN_energy_eV": 0.0, "is": "Sn between the sites. Nearest to the guest are 1 O at 2.04 Å, 2 O at 2.29 to 2.30 Å and 1 Al at 2.42 Å."}, "B": {"r2SCAN_energy_eV": 0.05, "is": "Sn between the sites. Nearest to the guest are 4 O at 2.18 to 2.34 Å and 4 Al at 2.42 to 2.67 Å."}, "C": {"r2SCAN_energy_eV": 0.47, "is": "Sn between the sites. Nearest to the guest are 3 O at 2.16 to 2.21 Å and 2 Al at 2.40 to 2.46 Å."}, "D": {"r2SCAN_energy_eV": 0.86, "is": "Sn between the sites. Nearest to the guest are 2 O at 2.04 to 2.08 Å and 2 Al at 2.43 to 2.48 Å."}, "E": {"r2SCAN_energy_eV": 1.22, "is": "Sn 1.0 Å from a site of O, with a displaced O atom 2.0 Å from it. Nearest to the guest are 1 O at 2.00 Å, 1 O at 2.21 Å and 2 Al at 2.44 to 2.45 Å."}}, "hops": [{"hop": 1, "between": ["A", "A"], "largest_moves": "Sn by 1.5 Å", "r2SCAN_energies_along_it_eV": [0.0, 0.22, 0.49, 0.22, 0.0], "is_the_highest": true}], "a_sequence_of_hops_that_repeats": [1], "at_the_highest_saddle": "Nearest to the guest are 2 O at 2.10 Å, 2 Al at 2.44 Å and 2 O at 2.53 Å."}, "r2SCAN_as_relaxed_by_sites_in_the_supercell_eV": {"100": 0.48, "240": 0.49, "100, for the larger cell's form and saddle": 0.48}, "structures": {"about": "The cells are the host's r²SCAN ones. The atoms are those within 4.5 Å of the guest, in Å from it, as r²SCAN relaxed them. The saddle needn't lie beside the lowest form.", "space_group": "C2/m (12)", "conventional_cell_ang": [[11.807, 0.0, 0.0], [0.0, 2.909, 0.0], [-1.365, 0.0, 5.451]], "supercell_ang": [[2.729, 8.728, -10.903], [2.729, -8.728, -10.903], [-13.171, 0.0, 5.451]], "lowest_form": ["Sn 0.00 0.00 0.00", "O -1.76 -0.01 1.04", "O 1.63 1.46 -0.69", "O 1.62 -1.47 -0.69", "Al -1.56 0.00 -1.85", "Al 1.83 1.36 1.18", "Al 1.83 -1.38 1.18", "O 0.01 -0.01 -2.73", "Al 1.97 -0.01 -1.96", "Al -1.48 1.53 1.98", "Al -1.48 -1.54 1.98", "O 0.49 1.50 2.48", "O 0.49 -1.51 2.48", "O -1.01 2.83 0.64", "O -1.01 -2.84 0.63", "O -2.40 1.50 -1.52", "O -2.40 -1.51 -1.52", "O 2.90 -0.01 1.48", "Al -1.37 2.86 -1.10", "Al -1.37 -2.87 -1.10", "O -1.47 0.00 3.36", "O -0.06 2.87 -2.36", "O -0.06 -2.88 -2.36", "Al 0.35 -0.01 3.83", "Al 1.79 2.93 -1.77", "Al 1.79 -2.94 -1.77", "Al -3.81 -0.01 1.13", "O 3.70 -0.01 -1.46", "O -3.28 1.62 1.59", "O -3.28 -1.64 1.59", "O 1.98 1.45 -3.20", "O 1.98 -1.47 -3.20", "Al 0.16 1.43 -3.89", "Al 0.16 -1.44 -3.89", "O 2.76 2.86 1.42", "O 2.75 -2.87 1.41", "O -4.41 -0.01 -0.56"], "highest_saddle": ["Sn 0.00 0.00 0.00", "O 1.72 -0.74 -0.94", "O -1.72 0.74 0.94", "Al 1.72 -0.63 1.61", "Al -1.72 0.63 -1.61", "O 1.25 2.09 -0.66", "O -1.25 -2.09 0.66", "Al 1.76 0.74 -2.03", "Al -1.76 -0.74 2.03", "O -0.27 0.78 -2.67", "O 0.27 -0.78 2.67", "Al -1.59 -2.10 -1.12", "Al 1.59 2.10 1.12", "O 2.70 0.80 1.53", "O -2.70 -0.80 -1.53", "O -0.27 -2.17 -2.39", "O 0.27 2.17 2.39", "Al 1.63 -2.25 -1.85", "Al -1.63 2.25 1.85", "O 2.55 -2.16 1.46", "O -2.55 2.16 -1.46", "O 1.73 -0.68 -3.34", "O -1.73 0.68 3.34", "O 1.24 -3.61 -0.61", "O -1.24 3.61 0.61", "O 3.51 0.81 -1.52", "O -3.51 -0.81 1.52", "Al -0.09 -0.69 -3.88", "Al 0.09 0.69 3.88", "Al 1.60 -3.60 1.11", "Al -1.60 3.60 -1.11", "O 1.74 2.22 -3.18", "O -1.74 -2.21 3.19", "Al 1.53 3.62 -1.75", "Al -1.53 -3.62 1.75", "O 0.30 -3.62 2.38", "O -0.30 3.62 -2.38", "O 3.47 -2.28 -1.51", "O -3.47 2.28 1.52", "Al -4.23 0.75 1.12", "Al 4.23 -0.75 -1.12", "Al -0.13 2.18 -3.86", "Al 0.13 -2.18 3.86"]}, "warnings_in_any_run_including_those_set_aside": {"cutoff_below_recommended": "The cutoff of 420 eV is below the recommended 500 eV.", "neb_end_point": "The last end point has a residual force of 0.0519 eV/Å, so the barrier from this end point is underestimated.", "lost_moment": "An atom or the cell lost its initial magnetic moment."}, "run_times": ["a first look at one charge, with several r²SCAN relaxations side by side, in our DFT code (101 atoms): 185 s on 16 vCPUs (AMD EPYC).", "a stretch of the search, which is many r²SCAN relaxations and elastic bands, in our DFT code, 3 runs (101 to 241 atoms): 2,644 to 6,361 s each on 16 vCPUs (AMD EPYC).", "r²SCAN single point, in our DFT code, 2 runs (101 atoms): 15 to 17 s each on 16 vCPUs (AMD EPYC).", "r²SCAN single point, at the higher cutoff and on the finer mesh, in our DFT code, 3 runs (241 atoms): 34 to 40 s each on 16 vCPUs (AMD EPYC).", "relaxations in r²SCAN and then in HSE06, in our DFT code, 2 runs (101 atoms): 46 to 68 s each on 16 vCPUs (AMD EPYC).", "elastic bands in r²SCAN and then in HSE06, with their ends' relaxations, in our DFT code (101 atoms): 285 s on 16 vCPUs (AMD EPYC).", "HSE06 single point, in our DFT code (101 atoms): 38 s on 16 vCPUs (AMD EPYC).", "r²SCAN single points that test a closed shell against spin-polarised states, in our DFT code (241 atoms): 152 s on 16 vCPUs (AMD EPYC).", "r²SCAN and HSE06 single points that test a closed shell against spin-polarised states, in our DFT code, 2 runs (101 atoms): 219 to 250 s each on 16 vCPUs (AMD EPYC)."]}